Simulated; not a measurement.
{"formula": "CoV2O6·2H2O", "space_group": "Pnma", "property": "refractive index and optical absorption", "method": {"name": "r²SCAN+U by independent particles, moved to HSE06's gap, without excitons, local fields, phonons or spin–orbit coupling", "program": "dft", "known_error": "We have no test on magnets, and in our tests on 54 other crystals with direct gaps over 1.2 eV, it missed the refractive index measured below the gap by 3% on average."}, "notes": ["In a magnet one shift for all transitions is crude, and those within an ion's own shell, which colour many such crystals, are missing.", "The onsets share the error of HSE06's gap. In our tests on 44 magnetic insulators of 3d metals, HSE06 missed the measured gap, mostly an edge of absorption, by 0.7 eV on average, and was usually too wide.", "The remaining notes are on the crystal's structure and ground state.", "In our tests on oxides, the gap in r²SCAN with a U missed measured ones by 0.5 eV on average, and was about as often too wide as too narrow.", "r²SCAN+U can choose the wrong magnetic order, or give one to a crystal that really has none."], "caution": "The crystal's structure or ground state is in some doubt; see the notes after the results.", "values": {"refractive_index_at_long_wavelengths": 1.92, "electronic_permittivity": 3.68, "refractive_index_at_589_nm": 2.0, "refractive_index_at_589_nm_by_polarisation": {"along a": 1.85, "along b": 2.12, "along c": 2.01}, "birefringence_at_long_wavelengths": 0.235, "birefringence_at_589_nm": 0.273, "abbe_number": 15, "onset_of_direct_absorption_at_1_per_μm_eV": 3.29, "onset_above_band_gap_eV": 0.05, "onset_of_direct_absorption_at_10_per_μm_eV": 3.94, "direct_absorption_at_589_nm_per_μm": 0, "efficiency_of_an_ideal_solar_cell_0.5_μm_thick_by_direct_absorption_percent": 2.4}, "structure": {"cell": {"a": 5.59, "b": 10.695, "c": 11.789}, "sites": [["Co", "4c", 0.0174, 0.25, 0.0394], ["V", "8d", 0.1917, 0.5301, 0.1736], ["O", "4c", 0.1922, 0.25, 0.3739], ["O", "4c", 0.3456, 0.25, 0.9476], ["O", "8d", 0.0048, 0.0703, 0.7113], ["O", "8d", 0.1198, 0.6131, 0.0624], ["O", "8d", 0.1662, 0.1204, 0.1447], ["H", "4c", 0.0429, 0.25, 0.4157], ["H", "4c", 0.161, 0.25, 0.2933], ["H", "8d", 0.1138, 0.678, 0.4006]], "relaxed_in": "r²SCAN+U (U = 2.3 eV on Co and 1 eV on V)", "starting_structure": "a measured one from the Crystallography Open Database"}, "ground_state": {"method": "r²SCAN+U", "program": "dft", "energy_above_hull_meV_per_atom": 0, "magnetic_order": "antiferromagnetic", "kind_of_order_is_decided_in_this_method": false}, "notes_on_the_results": {"notes": ["Every transition is moved up by 0.82 eV, which makes the least direct gap 3.24 eV, as in HSE06. That is also its band gap.", "The transition across r²SCAN+U's least direct gap, at Γ, is weak: its Kane energy 2|p|²/m is 0.02 eV, as a mean over polarisations (0.00 along a, 0.05 along b and 0.00 along c). Several states lie at each end, and the Kane energy is summed over those at one end. The first transition at that point whose mean Kane energy is 1 eV or more lies 1.97 eV higher.", "Some polarisation reaches 1 per μm at 3.25 eV, and at 3.33 eV all of them do, a spread of 0.09 eV. By axis, it is first reached at 3.33 eV along a, 3.25 eV along b and 3.30 eV along c.", "Up to 10 eV, the mean ε₂, smoothed by 0.1 eV, has peaks of 1.4 at 4.0 eV, 4.1 at 5.4 eV, 4.6 at 6.0 eV and 3.5 at 8.5 eV.", "The remaining notes are on the crystal's structure and ground state.", "The magnetic order is undecided, since the lowest states are too close to rank with confidence.", "The gap depends on the order: in r²SCAN+U and on the same k-points, another state, with a net moment of 1.5 μB per formula unit, has a gap that is 0.07 eV narrower."]}, "run_times": {"this_property": ["HSE06 single point with band energies (60 atoms, 12 k-points, bands at 5 k-points, spin-polarised): 4.5 min on 32 vCPUs (AMD EPYC).", "r²SCAN+U single point with independent-particle optics (60 atoms, 60 k-points, 30-point k-mesh for the optics, 410 bands, k·p interpolation between the k-points, spin-polarised): 4.2 min on 16 vCPUs (AMD EPYC).", "r²SCAN+U single point with independent-particle optics (60 atoms, 60 k-points, 1 k-point for the optics, 141 empty bands, spin-polarised): 6.0 min on 16 vCPUs (AMD EPYC).", "Together these used 5.1 vCPU-hours."]}}